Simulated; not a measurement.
{"formula": "C14H10N6S4Zn", "space_group": "P2_12_12", "property": "point defect", "of": {"defect": "P on N's site", "site": ["N", "4c", 0.047, 0.8834, 0.9802]}, "method": {"name": "HSE06 supercell at one k-point, with the atoms held where r²SCAN+rVV10 left them after a search in PBEsol, and corrected for its size", "program": "VASP 6.6.1, with our DFT code for the band gap and the permittivities, and pydefect 0.10.1 for the correction", "known_error": "This sort of defect wasn't checked systematically, but donors' levels deeper than 0.1 eV were 0.3 eV from measured ones on average, and anion vacancies' 0.5 eV; it binds localised holes less deeply than our study in r²SCAN, by up to 2 eV in the widest gaps."}, "notes": ["Charges from +2 to −2 were calculated, in a supercell of 140 atoms whose images lie 10.8 Å apart. There, at one mean-value k-point, away from Γ, VASP relaxed 18 defect structures with PBEsol, and then, with r²SCAN+rVV10, the best at each charge that the defect held. A relaxation stops, often at its first step in the second functional, once it is predicted to gain under 4 meV more in the first or 8 meV in the second, and that gain is counted. One that runs out of steps may have up to 50 meV left. The size correction (after Kumagai and Oba) uses a static permittivity of 5.1 to 5.4 by axis. Of three sites it is on the one that is lowest at a charge of 0, by 0.02 and 0.04 eV in PBEsol. Its other charges were started only there, and on another site its levels may differ.", "An electron that might trap itself beside it wasn't sought. Only the nearest neighbours are listed, so longer bonds may be left out."], "caution": "Some of these results are doubtful; see the notes after them.", "values": {"host_band_gap_eV": 2.63, "stable_charges": [2, 1, 0], "transition_levels": [{"charges": "+2/+1", "above_valence_band_eV": 0.56, "below_conduction_band_eV": 2.07}, {"charges": "+1/0", "above_valence_band_eV": 0.98, "below_conduction_band_eV": 1.65}]}, "structure": {"cell": {"a": 12.85, "b": 12.652, "c": 5.391}, "sites": [["Zn", "2a", 0, 0, 0.1842], ["C", "4c", 0.0343, 0.3807, 0.132], ["C", "4c", 0.0365, 0.4551, 0.9413], ["C", "4c", 0.0817, 0.8233, 0.8363], ["C", "4c", 0.1022, 0.2967, 0.1247], ["C", "4c", 0.109, 0.4448, 0.7505], ["C", "4c", 0.17, 0.0547, 0.5684], ["C", "4c", 0.1766, 0.3604, 0.7536], ["N", "4c", 0.047, 0.8834, 0.9802], ["N", "4c", 0.1107, 0.0511, 0.4029], ["N", "4c", 0.1705, 0.2893, 0.9375], ["H", "4c", 0.0225, 0.6151, 0.2801], ["H", "4c", 0.1033, 0.2334, 0.2596], ["H", "4c", 0.1153, 0.5029, 0.6039], ["H", "4c", 0.217, 0.2228, 0.9279], ["H", "4c", 0.2362, 0.3465, 0.6144], ["S", "4c", 0.1294, 0.7381, 0.6433], ["S", "4c", 0.2468, 0.5581, 0.206]], "relaxed_in": "r²SCAN+rVV10", "starting_structure": "a measured one from the Crystallography Open Database"}, "ground_state": {"method": "r²SCAN+rVV10", "program": "our DFT code", "energy_above_hull_meV_per_atom": 227, "magnetic_order": "none"}, "notes_on_the_results": {"notes": ["VASP then ran HSE06 on four of the defect's structures and on the perfect cell, with the atoms held. Those are the states that were stable in r²SCAN or might become so, and the hybrid hasn't tested any other charge. The valence-band top is the perfect cell's highest level, moved by r²SCAN's step from its k-point to the true top, and the gap of 2.6 eV is HSE06's by our DFT code.", "As the Fermi level rises through the gap, the defect's charge goes from +2 to +1, then 0. (+2/+1) lies 0.56 eV above the valence-band top and 2.07 eV below the conduction-band bottom. (+1/0) lies 0.98 eV above the valence-band top and 1.65 eV below the conduction-band bottom. No negative state was found to be stable in the gap.", "Counting from the valence-band top, the study from r²SCAN+rVV10's energies, in the same gap, has (+2/+1) unsettled at 0.01 eV; (+1/0) at 1.29 eV. That study's energy at a charge of +1 isn't plain r²SCAN's, whose self-interaction tends to spread a carrier. The trapped hole's energy is taken from its orbital, as calculated in the same structure without that carrier.", "At a charge of 0, it has 1 C at 1.60 Å, where N had 1 C at 1.17 Å, and lies 1.0 Å off the site. At a charge of +1, with one unpaired electron and 87% of the atoms' spin on two S, one P and one C, it has 1 C at 1.62 Å, where N had 1 C at 1.17 Å, and lies 1.1 Å off the site. At a charge of +2, it has 1 C at 1.67 Å, where N had 1 C at 1.17 Å, and lies 1.6 Å off the site, and one Zn atom has moved 1.8 Å away from the defect's site.", "At a charge of 0, HSE06 leaves a force of 1.0 eV/Å, net of any in the perfect cell, on an atom, so that state might gain up to some tenths of an eV by relaxing. With self-interaction taken out, the study in r²SCAN traps a hole 1.29 eV from the valence-band top, at a charge of +1. Methods can differ by half an eV or more on such a carrier, even on one structure.", "In the study in r²SCAN, the last hole at a charge of +2 is bound hardly more deeply, if at all, than one that traps itself in the perfect crystal, which gains 0.24 eV with its self-interaction avoided. So it may belong or pass to the host, and that charge may not be stable. HSE06 often makes so wide a gap too narrow, by a few tenths of an eV or, in the widest, by over 2 eV, so levels may lie further from one edge or both than is given, and one just inside the true gap may be missed.", "The remaining notes are on the crystal's structure and ground state.", "In our tests on crystals of molecules, so narrow a gap in r²SCAN+rVV10 was typically 25 to 40% narrower than HSE06's, which may itself be too narrow."]}, "run_times": {"this_property": ["Our DFT code, r²SCAN single point, 2 runs (70 atoms): 8 s (12 k-points) and 15 s (40 k-points) on 16 vCPUs (AMD EPYC).", "Our DFT code, r²SCAN single point with band energies, 3 runs (70 atoms): from 13 s (12 k-points, bands at 17 k-points) to 38 s (12 k-points, bands at 52 k-points) on 16 vCPUs (AMD EPYC), summing to 68 s.", "Our DFT code, HSE06 single point with band energies (70 atoms, 8 k-points, bands at 1 k-point): 3.1 min on 32 vCPUs (Intel Xeon).", "Our DFT code, r²SCAN DFPT Γ-point phonons, permittivity and Born charges with their ground state (70 atoms, 24 k-points, further k-points of its own for the field's response): 5.0 min on 16 vCPUs (AMD EPYC).", "pydefect, finite-size charge corrections, 34 runs: 2 to 8 s each on 4 vCPUs, summing to 1.7 min.", "Its runs, timed or not, include those on the perfect crystal, and the semilocal search for the defect's structures."]}}